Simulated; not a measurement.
{"formula": "Li2AgNpSe4", "space_group": "P2/m", "property": "plasma frequency and Fermi velocity", "method": {"name": "r²SCAN", "program": "The DFT code and BoltzTraP2 26.3.1", "known_error": "In our tests on 28 metals, its plasma frequencies missed the measured ones by 13% in the median and were mostly too high, most of all in the magnets Fe and FeSn, at 1.7 and 2.6 times the measured."}, "notes": ["BoltzTraP2 interpolated the bands from 1207 irreducible k-points. The sums over the Fermi surface are at 300 K, without spin–orbit coupling. The plasma frequency is Drude's, unscreened. All electrons are taken to have one mean free path λ, which isn't calculated. Correlations that make electrons heavier are left out.", "In reality an actinide's 5f bands are much changed by spin–orbit coupling and by correlation, which are left out, so these figures are only a rough guide wherever those bands reach the Fermi level.", "These are the figures of the magnetic order that is given, and can change much with that order.", "The remaining notes are on the crystal's structure and ground state.", "A partly filled 5f shell has several states in r²SCAN, and a calculation can end in one that is up to 0.1 eV per atom above the lowest, with another gap and another ranking of the magnetic orders.", "The ground state's moments on neptunium are the spins alone, without the orbital moments that spin–orbit coupling brings. The real moments on neptunium, and their order, may be quite different, or they may vanish.", "r²SCAN puts the filled 5f levels of neptunium too high and the empty ones too low, which can close a gap.", "r²SCAN can give a metal moments that are too large, or that the real one lacks, and can choose the wrong order."], "values": {"plasma_frequency_eV": 1.68, "rms_fermi_velocity_1e5_m_per_s": 2.58, "resistivity_times_mean_free_path_1e-16_ohm_m2": 47.5, "lowest_plasma_frequency_eV": 1.35, "highest_plasma_frequency_eV": 2.11, "resistivity_times_mean_free_path_along_best_axis_1e-16_ohm_m2": 31.9, "resistivity_times_mean_free_path_along_worst_axis_1e-16_ohm_m2": 74.5}, "structure": {"cell": {"a": 6.596, "b": 4.075, "c": 6.882, "beta": 108.21}, "sites": [["Li", "1a", 0, 0, 0], ["Li", "1e", 0.5, 0.5, 0], ["Ag", "1f", 0, 0.5, 0.5], ["Np", "1g", 0.5, 0, 0.5], ["Se", "2m", 0.2535, 0, 0.7575], ["Se", "2n", 0.2458, 0.5, 0.2488]], "relaxed_in": "r²SCAN", "starting_structure": "a calculated one from the Alexandria database"}, "ground_state": {"method": "r²SCAN", "program": "dft", "energy_above_hull_meV_per_atom": null, "magnetic_order": "antiferromagnetic"}, "notes_on_the_results": {"notes": ["The plasma frequency is 2.11 eV at 6° from the normal to the bc plane, 1.49 along b and 1.35 at 6° from c, with a root mean square of 1.68. On their own k-mesh, these sums have 0.36 states per eV and atom at the Fermi level.", "The resistivity times λ is 31.9 × 10⁻¹⁶ Ω m² at 5° from the normal to the bc plane, 54.6 along b and 74.5 at 5° from c, with a harmonic mean of 47.5.", "The remaining notes are on the crystal's structure and ground state.", "The d and f electrons can settle in several states here, and a plain start needn't reach the lowest. So after a first relaxation and search of the magnetic orders, the DFT code searched for it, on coarse settings and with no symmetry imposed. The r²SCAN structure and order were then found again, starting from that search's orbitals. A lower state may still exist, as in a larger cell. The crystal isn't compared with competing phases, since their orbitals weren't searched in that way. The ground state wasn't run with spin–orbit coupling, since such a run can't be started from chosen orbitals here."]}, "run_times": {"this_property": ["r²SCAN single point with band energies (16 atoms, 240 k-points, bands at 65 k-points, spin-polarised): 8.6 min on 4 vCPUs (Intel Xeon).", "r²SCAN single point with band energies, 8 runs (16 atoms, 240 k-points, spin-polarised): from 2.9 min (bands at 170 k-points) to 5.8 min (bands at 320 k-points) on 16 vCPUs (Intel Xeon), summing to 37 min.", "BoltzTraP2, band interpolation and Boltzmann transport, 4 runs (16 atoms, 10 bands): from 4 s (65 irreducible k-points) to 9 s (1,207 irreducible k-points) on 4 vCPUs, summing to 23 s.", "Together these used 10 vCPU-hours."]}}